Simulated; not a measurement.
{"formula": "Rb6PbF12", "space_group": "R-3", "property": "Bader charges", "method": {"name": "r²SCAN, with Bader's analysis of the density", "program": "our DFT code", "known_error": "In our tests on over 100 crystals, our DFT code's and VASP's mean charges of an element differed by 0.01 e in the median, and by about 0.3 e at most, in perchlorates, where our DFT code's match a calculation with all the electrons."}, "notes": ["Sites are numbered by element in the order of the structure's list, and are given only where an element's atoms differ by 0.05 e or more.", "A Bader charge is not an oxidation state: in a salt it's usually smaller, and in an alloy it also counts how the atoms share the space.", "Our own script averages the atoms' charges, and gives any maximum of the density on a bond between two like atoms of a non-metal or metalloid to those atoms.", "Electrons between the atoms, as in an electride, count as an atom's unless the density has a maximum there.", "The values leave out spin–orbit coupling.", "The remaining notes are on the crystal's structure and ground state.", "r²SCAN can give a metal moments that are too large, or that the real one lacks, and can choose the wrong order."], "caution": "The crystal's structure or ground state is in some doubt; see the notes after the results.", "values": {"mean_charges_e": {"Rb": 0.91, "Pb": 2.48, "F": -0.66}, "charges_of_unlike_sites_e": {"F1": -0.72, "F2": -0.6}, "mean_basin_volumes_Å3": {"Rb": 26.3, "Pb": 13.2, "F": 18.1}}, "structure": {"cell": {"a": 11.662, "c": 10.882}, "sites": [["Rb", "18f", 0.0749, 0.2645, 0.6488], ["Pb", "3a", 0, 0, 0], ["F", "18f", 0.0441, 0.1666, 0.8956], ["F", "18f", 0.0737, 0.2551, 0.3917]], "relaxed_in": "r²SCAN", "starting_structure": "a calculated one from the Alexandria database"}, "ground_state": {"method": "r²SCAN", "program": "our DFT code", "energy_above_hull_meV_per_atom": 66, "magnetic_order": "ferromagnetic", "kind_of_order_is_decided_in_this_method": false}, "notes_on_the_results": {"notes": ["The basins leave out 9% of the cell, where the density is under 0.001 electrons per bohr³.", "The remaining notes are on the crystal's structure and ground state.", "The magnetic order is undecided, since the lowest states are too close to rank with confidence.", "The ground state's Fermi level lies less than 0.1 eV above a gap of about 1.1 eV, with 1 electron between them for every 19 atoms, and less than 0.1 eV below a gap of about 2.5 eV, with 2 holes between them for every 19 atoms. The crystal's carriers and moments are those of holes in its anions' p bands. A functional without exact exchange spreads such holes too far, and so can a hybrid on the same symmetric structure. A real crystal would probably trap them, on single anions or in bonds between two, and not be a magnetic metal."]}, "run_times": {"this_property": ["Our DFT code, r²SCAN single point with Bader charges (19 atoms, 250 k-points, spin-polarised): 65 s on 16 vCPUs (Intel Xeon)."]}}